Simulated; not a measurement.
{"formula": "AgPF6", "space_group": "Fm-3m", "property": "surface energy and band edges", "of": {"face": "(3 2 0)", "termination": "half a plane of F, with half a plane of F at 0.45 Å, half a plane of F at 1.13 Å, AgPF2 at 1.35 Å, half a plane of F at 1.58 Å and 2 F at 2.25 Å beneath it as cut"}, "method": {"name": "r²SCAN on a slab", "program": "dft"}, "notes": ["The cut isn't flat, but goes round some atoms.", "The cut breaks 8.4 Ag–F (2.45 Å) bonds per nm², for the two new faces together.", "The slab is bare and stoichiometric. A learned potential (PET-OMat) chose its cut and starting positions, from which r²SCAN relaxed it, with its middle held.", "The remaining notes are on the crystal's structure and ground state.", "r²SCAN puts Cu's and Ag's filled d levels too high, so such a compound's gap is typically 1 to 2 eV too narrow, and can close."], "caution": "Some of these results are doubtful; see the notes after them.", "structure": {"cell": {"a": 8.142}, "sites": [["Ag", "4a", 0, 0, 0], ["P", "4b", 0.5, 0.5, 0.5], ["F", "24e", 0.3014, 0, 0]], "relaxed_in": "r²SCAN", "starting_structure": "a calculated one from the Materials Project", "slab": {"atoms": 80, "thickness_A": 11.3, "surface_cell": {"a": 8.14, "b": 15.23, "gamma": 105.5}}}, "values": {"surface_energy_J_per_m2": null, "ionisation_energy_eV": null, "electron_affinity_eV": null}, "ground_state": {"method": "r²SCAN", "program": "dft", "energy_above_hull_meV_per_atom": 34, "magnetic_order": "none"}, "notes_on_the_results": {"notes": ["More than 3.5 Å below the face, neighbouring atoms move 1.1 Å against each other as the slab relaxes, so it may no longer be a piece of this crystal. So its figures are unreliable, and none is given as a value.", "The remaining notes are on the crystal's structure and ground state.", "The crystal lies 34 meV per atom above another structure of this formula, one from Alexandria in space group R-3."], "on_the_method": {"known_error": "None applies, since it gives no value."}}, "run_times": {"this_property": ["The learned potential PET-OMat, first guess at the structure, which DFT may not use (8 atoms): 8 s on 4 vCPUs (Intel Xeon).", "The learned potential PET-OMat, screening and relaxations of candidate slabs, 4 runs (at most 128 atoms): from 2.0 min (1 face) to 8.4 min (9 faces) on 16 vCPUs (AMD EPYC), summing to 19 min.", "r²SCAN relaxation in a fixed cell (48 atoms, 4 k-points, cell with vacuum, 12 steps): 2.7 min on 4 vCPUs (Intel Xeon 6975P-C).", "r²SCAN relaxation in a fixed cell, 4 runs (cell with vacuum): from 13 s (32 atoms, 6 k-points, 4 steps) to 62 s (80 atoms, 4 k-points, 11 steps) on 16 vCPUs, summing to 2.5 min.", "r²SCAN single point, 4 runs (cell with vacuum): from 9 s (48 atoms, 9 k-points) to 36 s (80 atoms, 9 k-points) on 16 vCPUs, summing to 94 s.", "r²SCAN single point, 5 runs: from 7 s (8 atoms, 108 k-points) to 29 s (32 atoms, 12 k-points, cell with vacuum) on 4 vCPUs, summing to 90 s.", "r²SCAN single point with band energies, 2 runs (cell with vacuum): 39 s (48 atoms, 12 k-points, bands at 22 k-points) and 51 s (72 atoms, 9 k-points, bands at 15 k-points) on 16 vCPUs (AMD EPYC).", "r²SCAN single point with band energies (8 atoms, 4×4×4 k-mesh, bands at 1 k-point): 5 s on 4 vCPUs (AMD EPYC).", "HSE06 single point (8 atoms, 4×4×4 k-mesh): 13 s on 16 vCPUs (AMD EPYC).", "HSE06 single point (32 atoms, 6 k-points, cell with vacuum): 29 s on 16 vCPUs (AMD EPYC).", "Together these used 7.1 vCPU-hours.", "These runs were for 3 cuts of its faces together."]}}